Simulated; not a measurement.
{"material": "amorphous Si₈₃Zr₉Al₈ oxide", "nominal_atomic_percent": {"Al": 2.7, "O": 66.22, "Si": 28.04, "Zr": 3.04}, "how_its_cells_were_made": "The learned potential PET-MAD-S 1.6 cooled 6 melts of about 99 atoms (starting temperature 4100 to 4500 K) at 91 to 99 K/ps, with its pressure corrected to DFT's, to 45% of their starting temperature, and then to 300 K in a few ps. VASP, in r²SCAN+rVV10 without spin, then relaxed each glass's atoms and volume at 0 K. Springs kept the hot anions from pairing. So fast a quench leaves more disorder than a real glass has, and the composition may really crystallise or unmix.", "cell": "Number 5 of 6. One cell's values scatter about the glass's.", "atoms_in_the_cell": {"Al": 4, "O": 66, "Si": 27, "Zr": 3}, "structure": {"method": "A learned potential's quench, last relaxed in r²SCAN+rVV10 by our DFT code.", "cubic_cell_side_angstrom": 11.272, "positions_angstrom": {"Al": [[4.35, 0.75, 6.09], [1.31, 1.81, 4.45], [7.53, 10.36, 11.25], [3.59, 10.52, 1.31]], "O": [[0.9, 5.35, 2.2], [11.05, 7.18, 3.61], [7.42, 9.95, 1.93], [0.65, 0.47, 3.55], [4.68, 0.03, 2.46], [3.05, 0.92, 4.64], [10.44, 8.14, 6.9], [4.35, 2.44, 2.74], [0.69, 7.79, 8.97], [10.94, 9.54, 2.41], [4.91, 6.52, 4.97], [1.99, 9.23, 5.08], [8.91, 7.85, 2.33], [7.56, 6.02, 10.41], [1.27, 3.15, 0.71], [1.17, 5.45, 4.84], [6.39, 0.33, 10.89], [10.61, 1.9, 10.2], [8.32, 9.73, 6.67], [6.2, 11.1, 6.85], [4.25, 4.01, 5.39], [5.32, 7.36, 10.27], [9.46, 4.8, 5.63], [9.03, 11.16, 11.14], [3.26, 4.55, 1.8], [1.71, 1.03, 8.95], [3.28, 3.46, 9.96], [3.88, 10.29, 6.68], [5.53, 3.46, 0.8], [8.55, 1.14, 6.43], [10.25, 2.9, 7.71], [0.14, 0.37, 0.89], [2.5, 9.72, 2.37], [6.75, 8.13, 3.82], [2.99, 8.57, 9.83], [1.8, 2.87, 5.9], [9.44, 0.33, 2.72], [7.51, 8.77, 10.61], [7.04, 1.25, 2.27], [9.54, 8.99, 4.59], [11.14, 10.66, 9.68], [2.53, 6.03, 9.44], [10.81, 2.26, 5.32], [2.38, 7.27, 3.34], [3.43, 0.81, 0.39], [8.21, 7.1, 6.04], [0.88, 3.8, 9.31], [1.58, 3.05, 3.3], [7.96, 5.17, 7.85], [5.56, 4.72, 3.21], [5.23, 9.52, 8.83], [5.46, 1.12, 4.8], [9.52, 4.32, 9.8], [4.6, 9.58, 0.26], [0.06, 5.68, 7.51], [6.59, 7.37, 1.29], [6.82, 4.85, 5.53], [2.79, 7.88, 7.33], [3.98, 2.03, 7.13], [7.56, 10.92, 4.44], [1.47, 10.07, 7.57], [4.32, 8.92, 4.1], [10.9, 0.43, 7.27], [9.54, 6.88, 9.04], [5.77, 8.54, 6.29], [2.82, 4.45, 7.54]], "Si": [[10.81, 7.09, 8.09], [5.45, 8.0, 4.78], [3.26, 3.31, 6.47], [8.13, 5.47, 6.25], [4.55, 8.78, 10.16], [10.09, 1.64, 6.62], [2.75, 8.81, 3.66], [2.39, 4.47, 9.08], [8.62, 5.58, 9.28], [7.87, 0.05, 2.9], [2.26, 7.52, 8.87], [10.15, 8.41, 3.21], [2.46, 9.31, 6.61], [10.61, 3.25, 9.29], [1.1, 6.3, 3.48], [0.68, 11.2, 8.39], [7.69, 11.09, 6.04], [5.37, 9.74, 7.27], [6.8, 7.36, 10.93], [10.48, 0.36, 10.81], [10.98, 11.17, 2.43], [9.11, 8.45, 6.05], [7.38, 8.29, 2.35], [5.39, 4.99, 4.8], [4.37, 1.11, 3.64], [1.73, 3.97, 2.02], [4.7, 3.92, 2.11]], "Zr": [[2.15, 2.0, 10.66], [5.57, 1.45, 0.93], [0.09, 4.35, 6.01]]}}, "density": {"method": "The volume that VASP's r²SCAN+rVV10 gave after the learned potential's quench.", "known_error": "It was 4% from the measured density (root mean square) in 45 oxide glasses and dense films.", "g_per_cm3": 2.55}, "thermal_conductivity": {"method": "Calculated by the harmonic theory of Allen and Feldman, in r²SCAN+rVV10 without spin, by our plane-wave PAW DFT code. That relaxed the cell's atoms again at its volume, to 0.003 eV/Å, and found its force constants by perturbation theory, at 500 eV and Γ. They were interpolated to 4×4×4 wavevectors, with the long-ranged forces of the Born charges. A mode's diffusivity sums its couplings to the others by the heat flux, and we gave that sum's delta function a Gaussian's standard deviation of 1.5 meV, which is four spacings of the lower half of the modes. The modes have Bose–Einstein statistics, and the structure is frozen at every temperature. Anharmonicity, the long free paths of sound waves, any electrons' heat and a film's interfaces are left out.", "known_error": "It usually reads low, and it failed its check on films. For about 55 bulk oxide glasses at room temperature, it gave a median 0.8 of the measured value, and 0.65 to 1.1 for eight in ten. About a quarter of those were measured as diffusivities, which we multiplied by our own heat capacities. For 19 oxide and nitride films the median was 0.8 too, but that range was 0.5 to 1.6, and it predicted the changes between one laboratory's films no better than assuming none. In–Zn and In–Ga–Zn oxides read 0.45 to 0.75, and no oxide of Hf or Zr could be checked. Other temperatures are nearly unchecked, and the cold values can be much lower still, as Si₃N₄'s was at 100 K.", "at_300_k_w_per_m_k": 0.817, "along_x_y_and_z_at_300_k_w_per_m_k": [0.815, 0.828, 0.807], "by_temperature_w_per_m_k": {"100 K": 0.392, "150 K": 0.555, "200 K": 0.67, "250 K": 0.754, "300 K": 0.817, "400 K": 0.903, "500 K": 0.958, "600 K": 0.993}}, "dielectric_response": {"method": "Perturbation theory in r²SCAN+rVV10 by our DFT code, on a shifted 2×2×2 mesh, with the ions' part from the harmonic modes at Γ. One soft mode can dominate that part in a cell.", "known_error": "These weren't themselves checked against measurements. In 356 oxide cells both constants were a median 2% above those of a method in VASP, whose static constant erred by about 25% against measured oxides. That one was 1.6 to 1.8 times too high for five of nine films with much La or Zr, and only 0.4 to 0.6 of the four highest measured constants, those of Nb₂O₅, SrTa₂O₆, LaLuO₃ and a bismuth borate.", "electronic_dielectric_constant": 2.35, "static_dielectric_constant": 4.99, "mean_born_charges_e": {"Al": 2.73, "O": -1.69, "Si": 3.26, "Zr": 4.11}}, "run_times": ["r²SCAN+rVV10 relaxation, perturbation theory with a field and Allen–Feldman sums in our DFT code (100 atoms): 440 s on 16 vCPUs (AMD EPYC)."]}